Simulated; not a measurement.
{"formula": "SnSb6Te10", "space_group": "R-3m", "property": "electronic permittivity and Born charges", "method": {"name": "HSE06 perturbation theory, with the ions held, on the structure from r²SCAN+rVV10", "program": "dft", "known_error": "In our tests of HSE06 on 19 crystals without moments, the electronic permittivity was typically 2% from the measured one, and at worst 35% too low."}, "notes": ["The structure's stability wasn't tested in HSE06.", "The remaining notes are on the crystal's structure and ground state.", "The ground state's band edges weren't searched for again with spin–orbit coupling, so its gap with that may be too wide. The ground state's two gaps alone don't show whether spin–orbit coupling has inverted the bands.", "Without spin–orbit coupling, a narrow gap in r²SCAN+rVV10 of a compound of Sb, Te, Hg or Tl can be too wide as well as too narrow.", "With spin–orbit coupling a gap in r²SCAN+rVV10 is usually too narrow, unless the bands are inverted, so it needn't be nearer the real one than the gap without."], "caution": "Some of these results are doubtful; see the notes after them.", "values": {"electronic_permittivity": null, "refractive_index": null, "principal_refractive_indices": null, "birefringence": null, "reflectance_below_the_gap": null, "electronic_polarisability_Å3_per_formula_unit": null, "electronic_permittivity_tensor": null, "born_charges_e": null}, "structure": {"cell": {"a": 4.307, "c": 103.674}, "sites": [["Sn", "3a", 0, 0, 0], ["Sb", "6c", 0, 0, 0.2351], ["Sb", "6c", 0, 0, 0.2959], ["Sb", "6c", 0, 0, 0.4696], ["Te", "6c", 0, 0, 0.0536], ["Te", "6c", 0, 0, 0.1172], ["Te", "6c", 0, 0, 0.1808], ["Te", "6c", 0, 0, 0.3516], ["Te", "6c", 0, 0, 0.4153]], "relaxed_in": "r²SCAN+rVV10", "starting_structure": "a guess, made by putting other elements into another crystal's structure, and relaxing or resizing it with learned potentials"}, "ground_state": {"method": "r²SCAN+rVV10", "program": "dft", "energy_above_hull_meV_per_atom": 0, "magnetic_order": "none"}, "notes_on_the_results": {"notes": ["The numbers that follow are only as calculated, and are too unsure to count as results. The response to a field didn't converge with the k-points of our usual mesh, and no finer one was run.", "Electronic permittivity ε∞, with the ions held: 34.16 in the plane of a and b and 23.84 along c, with a mean of 30.72. Well below the gap and above the vibrations, the mean gives a refractive index of 5.542, and the birefringence is 0.962, with the lower index for a field along c.", "Born charges in e, as means over directions, with their range over an element's sites: Sn +6.20, Sb +7.56 to +7.75, Te −6.71 to −4.17.", "Where the gap without exact exchange is narrow or closed, as it is here, HSE06's electronic permittivity can be far off.", "Spin–orbit coupling more than halves the gap in r²SCAN+rVV10, so these values, which leave it out, may be far off."]}, "run_times": {"this_property": ["HSE06 single point (17 atoms, 25 k-points): 55 s on 16 vCPUs (Intel Xeon).", "HSE06 DFPT permittivity and Born charges with their ground state (17 atoms, 25 k-points): 37 min on 32 vCPUs (Intel Xeon).", "Together these used 20 vCPU-hours."]}}